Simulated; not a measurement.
{"material": "amorphous Mg₀.₈Ti₀.₂O₀.₈₇N₀.₂₂ on GaN", "family": "amorphous insulators on GaN and silicon carbide", "design": {"channel": "GaN", "host": "Mg", "guest": "Ti", "share": 0.2, "nitrogen": 0.2}, "what": "one cell of amorphous Mg₀.₈Ti₀.₂O₀.₈₇N₀.₂₂", "formula": "Mg48Ti12N12O54", "method": "Quenched from the melt with the learned potential PET-MAD, which also gave the vibrations, and relaxed with its cell in r²SCAN (our DFT code). The gap with vibrations is from one snapshot, so its difference from the gap at rest is noisy. A gap is at Γ. It passes over one filled level for every 20 anions, and up to as many empty ones that are spread over fewer than ten atoms. The optical permittivity is from r²SCAN in VASP.", "check_against_measurements": {"summary": "Barriers for holes were compared with 18 photoemission values from three groups, mostly of simple oxides on GaN. A change of insulator within one group's values was 0.63 eV off, against 1.03 eV for predicting no change, but among the metal oxides alone it was hardly better than predicting no change. Barriers for electrons failed the same check (1.6 eV off, no better than no change), and oxynitrides, the interface's own dipole and the other properties are unchecked.", "properties": {"barrier for holes": {"bar": "missed, with an error in a change of 0.63 eV, where 0.5 was allowed and predicting no change gives 1.03", "least_change_taken_as_resolved": "0.65 eV"}}, "failed": {"barrier for electrons": "an error in a change of 1.63 eV, against a bar of 0.50 and 1.60 for predicting no change"}}, "known_limit": "Against 12 measured cases on GaN and SiC, ten of this method's conduction edges were within about 0.8 eV, as often high as low. MgO's was about 3 eV too low, and that of an oxide of Al and Ti 1.5 eV too high. So a change in the barrier for electrons between insulators was no better than predicting none.", "caveats": ["By our own rule, a cell is partly crystallised if its cations' strongest Bragg peak is over half a perfect crystal's. Glassy ones have 0.15 to 0.4 of it, and some lie between.", "The hybrid's gaps of these glasses can miss those of real films by about 2 eV either way. Silica's is 9.9 eV against a measured 8.9 (Afanas'ev and Stesmans, 2000), and MgO's barriers on GaN are 2.3 eV for holes and 0.1 for electrons, against a measured 1.2 and 2.8 (Supardan and colleagues, 2019)."], "quench_ps": 14.7, "partly_crystallised": false, "density_g_cm3": 3.17, "optical_permittivity_zz": 3.764, "gap_ev": {"r2scan": 2.615, "hse06": 3.53, "dielectric_dependent_pbe0": 4.405, "dielectric_dependent_pbe0_with_vibrations": 4.657}, "cations": {"Mg": {"anions_around": 4.771, "median_bond_angstrom": 2.057}, "Ti": {"anions_around": 5.083, "median_bond_angstrom": 1.924}}, "largest_force_left_ev_angstrom": 0.043, "structure_from_learned_potential": {"lattice_angstrom": [[11.406, 0.0, 0.0], [0.0, 11.406, 0.0], [0.0, 0.0, 11.406]], "sites_fractional": [["Ti", 0.392, 0.2513, 0.016], ["O", 0.1745, 0.0348, 0.4734], ["Mg", 0.6757, 0.6802, 0.5847], ["O", 0.8003, 0.2319, 0.6147], ["Mg", 0.467, 0.9288, 0.1391], ["Mg", 0.709, 0.9115, 0.9341], ["Ti", 0.9167, 0.2799, 0.4965], ["Mg", 0.5334, 0.9919, 0.6376], ["Mg", 0.7054, 0.6703, 0.3194], ["O", 0.0859, 0.6097, 0.4536], ["O", 0.5755, 0.2666, 0.7106], ["O", 0.5246, 0.1614, 0.9473], ["Mg", 0.137, 0.6516, 0.9228], ["Mg", 0.5019, 0.1033, 0.3756], ["O", 0.9452, 0.4235, 0.831], ["Mg", 0.0033, 0.5157, 0.0752], ["O", 0.0939, 0.813, 0.8826], ["Ti", 0.2702, 0.5123, 0.1109], ["N", 0.4239, 0.956, 0.5018], ["Mg", 0.3935, 0.7665, 0.5316], ["O", 0.727, 0.2983, 0.1476], ["O", 0.2465, 0.269, 0.8391], ["O", 0.4649, 0.3606, 0.3872], ["Mg", 0.8923, 0.1568, 0.7508], ["O", 0.3527, 0.5596, 0.5112], ["O", 0.7395, 0.785, 0.1973], ["Mg", 0.2483, 0.8245, 0.7825], ["O", 0.6587, 0.4955, 0.3153], ["O", 0.2021, 0.0134, 0.754], ["O", 0.3836, 0.4226, 0.6974], ["O", 0.5576, 0.9719, 0.2807], ["Mg", 0.6999, 0.3856, 0.681], ["Mg", 0.919, 0.7208, 0.5528], ["O", 0.6201, 0.9853, 0.0589], ["O", 0.4379, 0.3557, 0.9026], ["O", 0.8376, 0.0739, 0.1741], ["Mg", 0.7634, 0.4794, 0.4573], ["Mg", 0.3055, 0.4713, 0.856], ["O", 0.4253, 0.0939, 0.7352], ["O", 0.7996, 0.1854, 0.8995], ["N", 0.2731, 0.3288, 0.1176], ["O", 0.2211, 0.6777, 0.0789], ["Mg", 0.2176, 0.5951, 0.6441], ["O", 0.5396, 0.7083, 0.3931], ["Mg", 0.0061, 0.0162, 0.5281], ["Ti", 0.7654, 0.925, 0.6697], ["N", 0.6863, 0.9476, 0.5326], ["Ti", 0.0235, 0.9125, 0.9929], ["Mg", 0.7398, 0.1111, 0.4966], ["O", 0.3118, 0.2308, 0.6036], ["Mg", 0.5411, 0.7928, 0.8043], ["O", 0.0681, 0.0732, 0.9928], ["Mg", 0.9786, 0.0152, 0.2564], ["O", 0.8937, 0.5792, 0.1991], ["Mg", 0.8131, 0.2108, 0.2809], ["Mg", 0.3027, 0.9583, 0.3643], ["Ti", 0.9829, 0.4916, 0.6956], ["Ti", 0.4212, 0.2619, 0.7427], ["O", 0.7983, 0.6494, 0.459], ["O", 0.5189, 0.7187, 0.6511], ["O", 0.4893, 0.2617, 0.1566], ["N", 0.3307, 0.1528, 0.3196], ["O", 0.3556, 0.5365, 0.2506], ["Mg", 0.4069, 0.7031, 0.2737], ["Mg", 0.6232, 0.7204, 0.0855], ["N", 0.8858, 0.3675, 0.363], ["O", 0.1521, 0.4864, 0.9708], ["Mg", 0.514, 0.5277, 0.4112], ["Mg", 0.0795, 0.3446, 0.9074], ["O", 0.8742, 0.4388, 0.5905], ["N", 0.6709, 0.7337, 0.9134], ["O", 0.002, 0.65, 0.6986], ["Mg", 0.9277, 0.7606, 0.8192], ["Mg", 0.159, 0.2754, 0.6725], ["O", 0.8041, 0.7654, 0.6815], ["Mg", 0.2271, 0.5359, 0.3682], ["Mg", 0.893, 0.7381, 0.1323], ["Mg", 0.9112, 0.1598, 0.0387], ["N", 0.022, 0.8671, 0.1482], ["O", 0.006, 0.8505, 0.4724], ["O", 0.2621, 0.6335, 0.8052], ["O", 0.9064, 0.0083, 0.6689], ["Ti", 0.1762, 0.1167, 0.8659], ["O", 0.6231, 0.5048, 0.5672], ["O", 0.9215, 0.6422, 0.9658], ["Mg", 0.1892, 0.8096, 0.1856], ["Mg", 0.0944, 0.3214, 0.187], ["O", 0.2984, 0.9441, 0.1865], ["Mg", 0.5686, 0.88, 0.4197], ["Mg", 0.3472, 0.3768, 0.5224], ["O", 0.6557, 0.1896, 0.3694], ["N", 0.6476, 0.972, 0.7784], ["Ti", 0.1743, 0.1829, 0.3936], ["Mg", 0.5535, 0.4698, 0.9652], ["O", 0.3042, 0.1081, 0.989], ["N", 0.395, 0.8506, 0.8814], ["O", 0.0492, 0.2035, 0.7981], ["O", 0.2291, 0.3535, 0.3821], ["N", 0.6985, 0.4667, 0.8476], ["O", 0.4697, 0.7585, 0.1308], ["O", 0.2308, 0.7696, 0.6058], ["O", 0.1329, 0.4442, 0.6689], ["Mg", 0.6029, 0.3283, 0.2825], ["Mg", 0.2262, 0.0921, 0.1485], ["Mg", 0.771, 0.4604, 0.1881], ["O", 0.6756, 0.5522, 0.0704], ["Mg", 0.3028, 0.0528, 0.6053], ["N", 0.0929, 0.1559, 0.2568], ["Ti", 0.3558, 0.3049, 0.272], ["O", 0.0681, 0.2374, 0.53], ["O", 0.8961, 0.1196, 0.4215], ["N", 0.2575, 0.7715, 0.3545], ["O", 0.9714, 0.3308, 0.0514], ["O", 0.8786, 0.8966, 0.9336], ["Mg", 0.6316, 0.1634, 0.082], ["Mg", 0.4778, 0.5528, 0.6507], ["O", 0.1161, 0.4937, 0.217], ["Ti", 0.754, 0.5988, 0.9291], ["Mg", 0.9837, 0.5246, 0.3333], ["Mg", 0.7098, 0.9547, 0.2004], ["Mg", 0.372, 0.7195, 0.9934], ["Mg", 0.4367, 0.0177, 0.891], ["Mg", 0.8178, 0.3542, 0.9286], ["Mg", 0.6426, 0.1489, 0.8229], ["Ti", 0.1438, 0.7644, 0.4667], ["O", 0.3948, 0.5425, 0.0063]]}, "structure_after_r2scan": {"lattice_angstrom": [[11.307, 0.083, -0.158], [0.083, 11.617, -0.418], [-0.158, -0.418, 11.077]], "sites_fractional": [["Ti", 0.3738, 0.2565, 0.0079], ["O", 0.1717, 0.0325, 0.4646], ["Mg", 0.673, 0.6828, 0.566], ["O", 0.8021, 0.2727, 0.5858], ["Mg", 0.4333, 0.9202, 0.1074], ["Mg", 0.7227, 0.9214, 0.9339], ["Ti", 0.9269, 0.2853, 0.4774], ["Mg", 0.5379, 0.9927, 0.6275], ["Mg", 0.7116, 0.6512, 0.2965], ["O", 0.0915, 0.6228, 0.4818], ["O", 0.5911, 0.2401, 0.6952], ["O", 0.5266, 0.1747, 0.9201], ["Mg", 0.1203, 0.6486, 0.9104], ["Mg", 0.4978, 0.0999, 0.3673], ["O", 0.9376, 0.3836, 0.8069], ["Mg", 0.005, 0.5267, 0.0878], ["O", 0.125, 0.8177, 0.9094], ["Ti", 0.2637, 0.5144, 0.1121], ["N", 0.4236, 0.9486, 0.4931], ["Mg", 0.4007, 0.7737, 0.5315], ["O", 0.7188, 0.2975, 0.1325], ["O", 0.2639, 0.2533, 0.849], ["O", 0.4641, 0.3556, 0.39], ["Mg", 0.9018, 0.2025, 0.7371], ["O", 0.3505, 0.5533, 0.5207], ["O", 0.7307, 0.8012, 0.2095], ["Mg", 0.2617, 0.8338, 0.7966], ["O", 0.6579, 0.4803, 0.3185], ["O", 0.2046, 0.0006, 0.7484], ["O", 0.4156, 0.4133, 0.6993], ["O", 0.532, 0.9655, 0.2619], ["Mg", 0.6752, 0.3863, 0.6899], ["Mg", 0.9314, 0.708, 0.5628], ["O", 0.6103, 0.996, 0.0443], ["O", 0.4395, 0.3588, 0.9061], ["O", 0.8345, 0.0727, 0.153], ["Mg", 0.7645, 0.4714, 0.4654], ["Mg", 0.3059, 0.4685, 0.846], ["O", 0.4261, 0.0846, 0.7308], ["O", 0.8105, 0.1873, 0.8875], ["N", 0.259, 0.3308, 0.1142], ["O", 0.2084, 0.6671, 0.0852], ["Mg", 0.2199, 0.6029, 0.645], ["O", 0.5443, 0.7005, 0.3924], ["Mg", 0.0058, 0.0231, 0.5289], ["Ti", 0.7713, 0.9323, 0.6557], ["N", 0.687, 0.9551, 0.517], ["Ti", 0.0278, 0.9113, 0.9975], ["Mg", 0.747, 0.1182, 0.4948], ["O", 0.318, 0.2252, 0.6029], ["Mg", 0.5533, 0.7978, 0.807], ["O", 0.0766, 0.07, 0.9992], ["Mg", 0.9717, 0.0257, 0.2553], ["O", 0.8793, 0.587, 0.2082], ["Mg", 0.8082, 0.2074, 0.265], ["Mg", 0.3024, 0.9531, 0.3543], ["Ti", 0.9987, 0.4815, 0.7053], ["Ti", 0.44, 0.2501, 0.7514], ["O", 0.8136, 0.6335, 0.4487], ["O", 0.522, 0.7206, 0.6503], ["O", 0.4797, 0.2629, 0.1513], ["N", 0.328, 0.1526, 0.3115], ["O", 0.3562, 0.5333, 0.2604], ["Mg", 0.4018, 0.6985, 0.27], ["Mg", 0.6128, 0.7452, 0.084], ["N", 0.893, 0.3637, 0.3393], ["O", 0.1426, 0.4864, 0.964], ["Mg", 0.5038, 0.5239, 0.4002], ["Mg", 0.0783, 0.3369, 0.9217], ["O", 0.9264, 0.4544, 0.5615], ["N", 0.6935, 0.7359, 0.9143], ["O", 0.0009, 0.6393, 0.7375], ["Mg", 0.8758, 0.7421, 0.8284], ["Mg", 0.1724, 0.272, 0.6831], ["O", 0.8039, 0.7715, 0.6658], ["Mg", 0.2244, 0.5355, 0.3777], ["Mg", 0.886, 0.7469, 0.1487], ["Mg", 0.916, 0.1558, 0.0282], ["N", 0.0106, 0.8703, 0.1546], ["O", 0.0048, 0.8512, 0.5017], ["O", 0.2744, 0.6357, 0.8161], ["O", 0.8823, 0.0509, 0.6506], ["Ti", 0.1841, 0.1048, 0.8683], ["O", 0.6323, 0.5089, 0.577], ["O", 0.9195, 0.637, 0.9771], ["Mg", 0.1755, 0.8046, 0.1891], ["Mg", 0.0715, 0.334, 0.2168], ["O", 0.2722, 0.939, 0.1772], ["Mg", 0.5687, 0.875, 0.3966], ["Mg", 0.3528, 0.3712, 0.5304], ["O", 0.6559, 0.1761, 0.3481], ["N", 0.6513, 0.964, 0.7722], ["Ti", 0.1767, 0.1818, 0.3948], ["Mg", 0.5507, 0.4657, 0.991], ["O", 0.3149, 0.1002, 0.9935], ["N", 0.4118, 0.8544, 0.9041], ["O", 0.0642, 0.1961, 0.8025], ["O", 0.2233, 0.3522, 0.386], ["N", 0.6965, 0.4628, 0.868], ["O", 0.455, 0.7547, 0.1283], ["O", 0.2442, 0.7739, 0.6193], ["O", 0.1575, 0.4441, 0.6947], ["Mg", 0.598, 0.3217, 0.2804], ["Mg", 0.2168, 0.0914, 0.1449], ["Mg", 0.7839, 0.443, 0.1997], ["O", 0.6606, 0.5744, 0.095], ["Mg", 0.3043, 0.0476, 0.6006], ["N", 0.0851, 0.1648, 0.259], ["Ti", 0.348, 0.3013, 0.2709], ["O", 0.0707, 0.2376, 0.5395], ["O", 0.8981, 0.1192, 0.4077], ["N", 0.2537, 0.7704, 0.3586], ["O", 0.9622, 0.3397, 0.0571], ["O", 0.8893, 0.898, 0.9116], ["Mg", 0.6156, 0.1687, 0.0711], ["Mg", 0.4798, 0.5588, 0.6552], ["O", 0.1073, 0.5039, 0.2348], ["Ti", 0.7501, 0.5944, 0.957], ["Mg", 0.9683, 0.5434, 0.357], ["Mg", 0.693, 0.9714, 0.2004], ["Mg", 0.3582, 0.7078, 0.9811], ["Mg", 0.4625, 0.0171, 0.8887], ["Mg", 0.8155, 0.3492, 0.9393], ["Mg", 0.66, 0.1391, 0.8147], ["Ti", 0.1493, 0.7767, 0.4815], ["O", 0.388, 0.5382, 0.0151]]}, "run_times": ["r²SCAN and HSE06 on the channel's crystal in our DFT code (4 atoms): 11 s on 16 vCPUs (Intel Xeon).", "melt, quench and vibrations of the glass with PET-MAD, 6 runs (126 atoms): 1,205 to 3,466 s each on 4 vCPUs (AMD EPYC, Intel Xeon).", "r²SCAN relaxation of the glass in our DFT code, 6 runs (126 atoms): 212 to 1,013 s each on 16 vCPUs (AMD EPYC, Intel Xeon).", "levels of the glass in our DFT code, once with HSE06 and twice with dielectric-dependent PBE0, 6 runs (126 atoms): 487 to 698 s each on 16 vCPUs (AMD EPYC, Intel Xeon).", "melt and quench of the insulator on the channel with PET-MAD, 10 runs (312 atoms): 672 to 2,044 s each on 16 vCPUs (AMD EPYC, Intel Xeon).", "r²SCAN relaxation of the stack in our DFT code, 10 runs (402 atoms): 300 to 1,123 s each on 16 vCPUs (AMD EPYC, Intel Xeon)."]}